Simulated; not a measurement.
{"formula": "BaSrF4", "space_group": "I4_1/amd", "property": "infrared spectrum", "method": {"name": "r²SCAN, from the harmonic vibrations at Γ and the Born charges", "program": "dft", "known_error": "In our tests of r²SCAN on 200 measured infrared and Raman lines of 41 crystals, half of the frequencies were within 1.6% and nine in ten within 7%, soft ones worst, but no intensity was compared with a measurement."}, "notes": ["Only a few kinds of bond are examined in naming a mode's motion, so it may also stretch others.", "The lines are at their harmonic, transverse frequencies. Stability away from Γ wasn't calculated. Intensities are areas, averaged over directions and for a mole of the formula as it's written. A relative one has the largest as 100, and is null where symmetry forbids the line. Brackets give the direction of the field that is absorbed. Only the main shares of the kinetic energy are given.", "The remaining notes are on the crystal's structure and ground state.", "The gap of a halide in r²SCAN is typically 25 to 35% too narrow, by our tests."], "values": {"infrared_active_lines": 7, "strongest_line_cm-1": 200, "its_intensity_km_per_mol": 820, "total_intensity_km_per_mol": 1293, "highest_polar_longitudinal_frequency_cm-1": 363, "lines": [{"frequency_cm-1": 105, "symmetry": "Eg", "relative_intensity": null, "raman_active": true, "kinetic_energy": "Ba 78%, Sr 18%"}, {"frequency_cm-1": 111, "symmetry": "B1g", "relative_intensity": null, "raman_active": true, "kinetic_energy": "Ba 71%, Sr 27%"}, {"frequency_cm-1": 115, "symmetry": "A2u (∥ c)", "relative_intensity": 0, "raman_active": false, "kinetic_energy": "Sr 51%, Ba 46%"}, {"frequency_cm-1": 142, "symmetry": "A2g", "relative_intensity": null, "raman_active": false, "kinetic_energy": "F 100%", "motion": "stretches Sr–F"}, {"frequency_cm-1": 148, "symmetry": "Eu (⊥ c)", "relative_intensity": 0, "raman_active": false, "kinetic_energy": "Sr 49%, Ba 46%"}, {"frequency_cm-1": 152, "symmetry": "Eg", "relative_intensity": null, "raman_active": true, "kinetic_energy": "Sr 81%, Ba 18%"}, {"frequency_cm-1": 164, "symmetry": "B1u", "relative_intensity": null, "raman_active": false, "kinetic_energy": "F 100%", "motion": "stretches Ba–F and Sr–F"}, {"frequency_cm-1": 166, "symmetry": "A2g", "relative_intensity": null, "raman_active": false, "kinetic_energy": "F 100%", "motion": "stretches Ba–F"}, {"frequency_cm-1": 174, "symmetry": "B2g", "relative_intensity": null, "raman_active": true, "kinetic_energy": "F 100%", "motion": "stretches Sr–F and Ba–F"}, {"frequency_cm-1": 179, "symmetry": "A1u", "relative_intensity": null, "raman_active": false, "kinetic_energy": "F 100%", "motion": "stretches Ba–F and Sr–F"}, {"frequency_cm-1": 181, "symmetry": "B1g", "relative_intensity": null, "raman_active": true, "kinetic_energy": "Sr 73%, Ba 26%"}, {"frequency_cm-1": 183, "symmetry": "Eu (⊥ c)", "relative_intensity": 0, "raman_active": false, "kinetic_energy": "F 98%", "motion": "stretches Sr–F and Ba–F"}, {"frequency_cm-1": 198, "symmetry": "A2u (∥ c)", "relative_intensity": 50, "raman_active": false, "kinetic_energy": "F 73%, Sr 20%", "motion": "stretches Sr–F"}, {"frequency_cm-1": 200, "symmetry": "Eu (⊥ c)", "relative_intensity": 100, "raman_active": false, "kinetic_energy": "F 73%, Sr 21%", "motion": "stretches Sr–F"}, {"frequency_cm-1": 223, "symmetry": "Eg", "relative_intensity": null, "raman_active": true, "kinetic_energy": "F 98%", "motion": "stretches Sr–F and Ba–F"}, {"frequency_cm-1": 227, "symmetry": "Eu (⊥ c)", "relative_intensity": 4, "raman_active": false, "kinetic_energy": "F 98%", "motion": "stretches Ba–F"}, {"frequency_cm-1": 256, "symmetry": "Eg", "relative_intensity": null, "raman_active": true, "kinetic_energy": "F 98%", "motion": "stretches Ba–F and Sr–F"}, {"frequency_cm-1": 263, "symmetry": "B2g", "relative_intensity": null, "raman_active": true, "kinetic_energy": "F 100%", "motion": "stretches Ba–F and Sr–F"}, {"frequency_cm-1": 271, "symmetry": "Eg", "relative_intensity": null, "raman_active": true, "kinetic_energy": "F 99%", "motion": "stretches Ba–F and Sr–F"}, {"frequency_cm-1": 272, "symmetry": "A2u (∥ c)", "relative_intensity": 1, "raman_active": false, "kinetic_energy": "F 99%", "motion": "stretches Ba–F and Sr–F"}, {"frequency_cm-1": 283, "symmetry": "B1g", "relative_intensity": null, "raman_active": true, "kinetic_energy": "F 98%", "motion": "stretches Ba–F and Sr–F"}, {"frequency_cm-1": 316, "symmetry": "B2u", "relative_intensity": null, "raman_active": false, "kinetic_energy": "F 100%", "motion": "stretches Sr–F"}, {"frequency_cm-1": 327, "symmetry": "A1g", "relative_intensity": null, "raman_active": true, "kinetic_energy": "F 100%", "motion": "stretches Ba–F and Sr–F"}, {"frequency_cm-1": 335, "symmetry": "B2u", "relative_intensity": null, "raman_active": false, "kinetic_energy": "F 100%", "motion": "stretches Ba–F"}]}, "structure": {"origin_choice": 2, "cell": {"a": 6.012, "c": 11.922}, "sites": [["Ba", "4a", 0, 0.75, 0.125], ["Sr", "4b", 0, 0.25, 0.375], ["F", "16f", 0.2665, 0, 0]], "relaxed_in": "r²SCAN", "starting_structure": "a calculated one from the Alexandria database"}, "ground_state": {"method": "r²SCAN", "program": "dft", "energy_above_hull_meV_per_atom": 14, "magnetic_order": "none"}, "notes_on_the_results": {"notes": ["By symmetry, the optical modes are A1g + 3B1g + 2B2g + 5Eg, seen in Raman spectra alone; 3A2u + 4Eu, seen in infrared spectra alone; and A1u + 2A2g + B1u + 2B2u, seen in neither.", "The Born charges, as means over directions and each element's atoms, are 2.57 for Ba, 2.42 for Sr and −1.25 for F."]}, "run_times": {"this_property": ["r²SCAN DFPT Γ-point phonons, permittivity and Born charges with their ground state (12 atoms, 75 k-points, further k-points of its own for the field's response): 17 s on 16 vCPUs (AMD EPYC)."]}}